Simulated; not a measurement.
{"formula": "TaRh2Ir", "space_group": "P4/mmm", "property": "optical response and colour of a metal", "method": {"name": "r²SCAN", "program": "dft", "known_error": "In our tests on 21 metals, its reflectance near 633 nm missed the measured one by 4 percentage points in the median, but by 19 to 28 in copper, TiN and AuAl₂, and in an earlier test by 38 in VN."}, "notes": ["The spectrum is that of independent particles, without local fields or spin–orbit coupling. The free electrons' damping isn't calculated, but taken as 0.1 eV. The transitions between bands are smeared by 0.1 eV, and their lifetimes, which would smooth peaks and dips, are left out.", "A reflectance is a flat surface's at normal incidence, and the colour is that of its mirror reflection in daylight. They and ε are means over polarisations. The film is free-standing and has that mean ε, and the sunlight is AM1.5G. The sphere is far smaller than the wavelength, and a value for a range is a mean over photon energy. The dip is the lowest clear local minimum from 390 to 750 nm, and its place is only rough.", "The lowest plasmon is taken as the first energy at which ε₁ rises through zero with an ε₂ under 2, or under 5 if that zero is sharp. The strongest peak of energy loss can lie far higher. Over 8 eV ε₁ often grazes zero, so the plasmon can be many eV wide, and another zero could have counted. Its energy hasn't been tested against measurement."], "values": {"unscreened_plasma_energy_of_free_electrons_eV": 5.54, "least_unscreened_plasma_energy_over_polarisations_eV": 5.46, "polarisation_of_plasmon_and_onset": "none, as they are those of the mean ε", "lowest_plasmon_eV": 9.91, "interband_onset_eV": null, "reflectance_percent": {"450 nm": 60, "550 nm": 63, "633 nm": 56, "650 nm": 55}, "permittivity_at_633_nm": {"ε1": 24, "ε2": 30}, "dip_in_reflectance": {"wavelength_nm": 740, "reflectance_percent": 52}, "interband_ε2": {"0.5 eV": 10, "0.75 eV": 16, "1 eV": 38, "1.25 eV": 41, "1.5 eV": 25, "2 eV": 32, "3 eV": 37, "5 eV": 12}, "colour_CIELAB": {"L*": 82, "a*": -3, "b*": 1, "C*": 4}, "sunlight_absorbed_by_an_opaque_piece_percent": 40, "daylight_through_a_10_nm_film_percent": 9, "width_of_hyperbolic_range_eV": 0.0, "absorption_of_a_small_sphere_in_water_um2_per_um3": {"400 to 700 nm": 6.1, "700 to 1350 nm": 3.6}, "mean_interband_ε2_from_800_to_2500_nm": 28}, "structure": {"cell": {"a": 3.864, "c": 3.899}, "sites": [["Ta", "1a", 0, 0, 0], ["Rh", "2e", 0, 0.5, 0.5], ["Ir", "1c", 0.5, 0.5, 0]], "relaxed_in": "r²SCAN", "starting_structure": "a calculated one from the Alexandria database"}, "ground_state": {"method": "r²SCAN", "program": "dft", "energy_above_hull_meV_per_atom": 0, "magnetic_order": "none"}, "notes_on_the_results": {"notes": ["The free electrons' plasma energy is 5.54 eV (5.5 across c and 5.7 along c). The mean ε₁ first rises through zero at 0.72 eV, but with an ε₂ of 22 that is too damped to count as a plasmon. The lowest zero that is sharp, or has little loss, is the plasmon at 9.91 eV.", "Up to 8 eV, the mean ε₂ of the transitions between bands has local peaks of 41 at 1.2 eV, 45 at 2.2 eV and 39 at 3.3 eV. It is already over 1 at 0.3 eV, the lowest energy that is looked at, so no onset is given. A clear window, in which it stays under 1 just above the plasmon, is looked for only where the plasmon lies under 5 eV.", "At 633 nm, depending on the polarisation, it reflects 58% across c and 51% along c, a contrast of 7 points.", "Between 0.5 and 5 eV, a small sphere of it in water absorbs with its most prominent peak at 0.71 eV, where its cross-section for each volume is 3.6 μm² per μm³ and ε is −4.8 + 20i for the polarisation that absorbs most. By 5 eV that cross-section has risen further, to 36. The sphere's plasmon needs ε₁ near −3.5 and a small ε₂.", "From 2.94 eV to 3.29 eV, ε₁ is negative for one polarisation and positive for another, and that is the widest of several such stretches. But to count as hyperbolic it has to be larger in size than ε₂ in both, and no such range is 0.05 eV wide. Within that stretch it comes nearest at 3.25 eV, where ε is −2.3 + 36i across c and 2.5 + 42i along c."]}, "run_times": {"this_property": ["r²SCAN single point with independent-particle optics (4 atoms, 1,008 k-points, 39 empty bands): 10 min on 4 vCPUs (AMD EPYC)."]}}